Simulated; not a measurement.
{"material": "amorphous SiO₂/largely crystalline HfO₂ with an oxide layer of 75% Dy and 25% Y", "family": "dipole layers between amorphous silica and largely crystalline hafnia", "design": {"dopant": "Y", "codopant": "Dy", "share": 75}, "added_cations_1e14_per_cm2": {"Dy": 5.44, "Y": 1.81}, "method": "Learned potentials made this structure. NEP89 quenched the two films, and PET-MAD relaxed them, and then, with every mass set to 25 u, melted the middle of the stack at 5000 K, held it at 3200 K for 4.5 ps, cooled it to 1400 K in 9 ps and then to 100 K, and relaxed it. r²SCAN in our DFT code at 500 eV (PAW, Γ point, dipole correction) then relaxed it for up to 12 steps, towards 0.12 eV/Å. Atoms tagged 0 stayed where the potentials put them, and those tagged 2 moved as one body. The undoped stacks' and crystalline oxides' values were calculated beforehand in our DFT code, with the same PAW files. A threshold shift is the vacuum step of a blank, which is the same stack with a layer of HfO₂, less this stack's. The learned potential is poor for open 4f shells, so it melted Y in place of Dy, and only the DFT relaxation tells the two apart. There Dy is trivalent, with its 4f electrons held in the core, so their levels are left out of the gap.", "check_against_measurements": "This method missed its check: for six elements, differences between mean shifts were 0.32 V off, where 0.25 was allowed and predicting no change gives 0.44. That supports a large change's direction, and not its size. The other quantities are unchecked. Measured with Dy alone, in other stacks: about −0.25 V from a 1 nm cap, of which an unknown share reached the interface (Van Elshocht et al., Journal of Vacuum Science and Technology B 27, 209, 2009). Measured with Y alone, in other stacks: −0.14 V for 0.1 nm of its oxide, and −0.22 V for 0.7 nm (Zheng et al., IEEE Transactions on Electron Devices, 2022).", "limits": "There is no silicon channel, gate metal or fixed charge, and the layer was put at the interface by hand. The potentials have no explicit long-range electrostatics. PET-MAD's energies favour large dipoles more than r²SCAN's do, so it probably exaggerates differences between layers. The slab's free faces can set its gap. The melt's height is fixed by an assumed volume for each oxide, which the added thickness mostly repeats.", "note": "This is one small glass. Its step scatters from glass to glass by 0.6 to 1.2 V, depending on the layer, so only the mean of many is a prediction. A state's shares are as our DFT code divides it among the atoms, and another division would give other shares.", "caution": "Some of these results are doubtful; see the notes after them.", "zero_of_the_shifts": "The blank only adds HfO₂ to HfO₂, which should shift nothing, yet its vacuum step lies 0.26 ± 0.05 V from that of the stack with no layer, for an unknown cause. So the zero of these shifts is unsure by about that much, and those from the blank were mostly more negative than the measured ones.", "threshold_shift_of_all_cells_V": {"mean": -0.321, "standard_error": 0.068, "cells": 128, "mean_from_the_stack_with_no_layer": -0.056}, "r2SCAN": {"vacuum_step_hafnia_less_silica_eV": -2.127, "slab_gap_eV": 3.851, "highest_filled_state_shares": {"O": 0.95, "Si": 0.0, "Hf": 0.04, "Dy": 0.01, "Y": 0.01}, "lowest_empty_state_shares": {"O": 0.4, "Si": 0.0, "Hf": 0.6, "Dy": 0.01, "Y": 0.0}, "threshold_shift_V": 0.831, "largest_force_left_eV_per_angstrom": 0.091, "dopants": {"Dy": {"effective_coordination_number": 5.24, "oxygen_bond_angstrom": 2.237, "share_of_its_oxygens_on_Si": 0.27, "share_of_its_oxygens_on_Hf": 0.68}, "Y": {"effective_coordination_number": 5.7, "oxygen_bond_angstrom": 2.311, "share_of_its_oxygens_on_Si": 0.36, "share_of_its_oxygens_on_Hf": 0.55}}, "Si_O_Si_bridges": 44, "oxygens_on_one_Si": 8, "O_O_bonds": 0}, "structure_from_the_learned_potentials": {"cell_angstrom": [10.5, 10.5, 29.0], "elements": "O O Si O O O O Si O O O Si O O O Si O Si Si O O O O O O O Si O Si Si O O O Si O O Si O Si O Si O O O O Si O O Si O Si O O O O Si O O Si O O Si Si O O Si Si O Si Si O O O O Hf O O O O O O O O O Hf Hf O Hf Hf O O Hf O Hf O O O Hf O Hf Hf O O O O O O Hf Hf O O O Hf Hf O O Hf O Hf O O Hf O O O Hf O O O O Hf Hf O Hf O O O Hf O O O O Hf Hf O O O Dy O O Dy O O Dy O O Dy O Dy O Dy Y O Y", "tags": "10001001100001100100101100100110101011111001100111110011100001001111001122121112221222121112211211212121222122111212121122221221111222112111212111111111111111111111", "positions_angstrom": [[6.364, 9.108, 9.793], [10.329, 9.98, 5.368], [3.38, 1.358, 6.071], [6.757, 5.049, 8.264], [0.784, 9.314, 9.819], [6.169, 8.656, 5.567], [4.841, 9.188, 7.75], [3.522, 9.629, 11.826], [6.49, 4.207, 12.786], [3.032, 5.545, 5.142], [8.821, 7.913, 5.444], [7.364, 7.682, 6.111], [7.902, 3.769, 6.296], [8.17, 7.472, 10.376], [3.237, 2.117, 10.301], [0.332, 0.782, 6.186], [10.494, 8.426, 7.476], [4.226, 2.085, 9.03], [10.331, 9.633, 8.565], [9.469, 2.91, 8.292], [9.528, 4.734, 10.604], [4.723, 3.605, 8.892], [5.396, 5.387, 10.664], [5.414, 0.97, 9.194], [10.488, 4.592, 6.587], [1.016, 7.548, 5.177], [10.211, 3.516, 9.666], [3.54, 8.05, 5.805], [9.413, 3.357, 6.731], [5.6, 5.485, 12.29], [0.669, 4.815, 12.708], [0.295, 0.471, 7.789], [0.002, 2.323, 10.686], [10.304, 8.426, 5.846], [4.717, 9.176, 12.73], [1.853, 0.997, 5.75], [0.846, 8.579, 11.263], [6.518, 6.825, 12.468], [3.573, 2.043, 11.885], [7.881, 1.924, 12.524], [1.592, 3.765, 13.582], [9.912, 2.078, 5.864], [6.963, 6.157, 5.807], [6.882, 3.274, 10.387], [0.939, 4.442, 9.043], [3.625, 4.202, 5.909], [1.872, 6.428, 7.308], [2.311, 8.572, 11.919], [7.7, 8.485, 9.176], [3.856, 9.681, 10.223], [5.997, 4.356, 9.544], [0.745, 2.43, 13.976], [3.558, 1.579, 7.678], [3.666, 2.724, 5.219], [2.878, 3.249, 12.711], [5.081, 9.875, 9.207], [2.974, 0.604, 12.355], [4.324, 0.111, 5.604], [2.386, 6.914, 5.824], [5.187, 4.408, 6.276], [7.48, 7.823, 7.71], [7.935, 7.431, 11.979], [4.714, 9.126, 6.148], [2.556, 3.998, 7.132], [0.51, 6.989, 11.08], [10.255, 5.69, 11.692], [6.671, 2.792, 11.962], [10.439, 9.468, 12.284], [6.7, 4.818, 6.653], [1.29, 4.928, 7.544], [9.112, 6.467, 12.632], [8.79, 9.676, 9.046], [6.382, 5.659, 23.793], [1.132, 8.413, 22.033], [4.395, 0.752, 16.206], [1.123, 5.686, 21.841], [9.752, 6.926, 19.767], [7.961, 8.821, 18.47], [8.851, 6.512, 17.406], [4.636, 8.415, 22.021], [4.634, 0.44, 21.836], [6.382, 0.409, 23.789], [6.522, 6.634, 18.935], [2.879, 5.661, 23.787], [9.884, 9.533, 22.33], [8.13, 1.696, 23.426], [8.086, 4.033, 18.318], [8.131, 6.945, 23.423], [0.943, 0.328, 19.686], [4.563, 2.113, 19.155], [2.853, 4.783, 20.06], [4.632, 1.698, 23.42], [4.63, 3.164, 22.03], [4.676, 0.212, 19.698], [6.331, 4.431, 20.189], [9.882, 8.098, 23.858], [4.504, 9.988, 17.821], [8.24, 0.032, 19.585], [6.38, 8.1, 23.845], [4.711, 5.855, 19.603], [4.631, 6.95, 23.414], [0.146, 8.009, 16.087], [6.379, 2.85, 23.854], [4.688, 4.651, 17.906], [1.128, 3.161, 22.03], [9.879, 5.656, 23.793], [8.138, 8.41, 22.033], [10.026, 8.378, 18.088], [9.877, 4.28, 22.323], [9.878, 2.848, 23.851], [6.374, 9.854, 20.253], [9.576, 10.432, 17.714], [8.156, 5.634, 19.607], [2.878, 4.281, 22.323], [9.978, 9.5, 20.189], [2.885, 8.1, 23.844], [2.89, 8.474, 17.436], [9.885, 0.408, 23.802], [9.892, 2.969, 18.453], [1.293, 7.049, 18.247], [2.879, 2.849, 23.85], [2.885, 9.533, 22.319], [8.137, 0.434, 21.845], [4.633, 5.685, 21.837], [9.91, 4.401, 20.173], [1.13, 1.697, 23.422], [2.886, 0.409, 23.787], [1.34, 9.515, 18.199], [7.89, 8.806, 15.709], [5.807, 2.396, 16.531], [6.234, 3.108, 18.297], [6.382, 4.282, 22.324], [8.128, 3.157, 22.03], [1.128, 6.947, 23.422], [1.278, 1.846, 18.413], [9.616, 2.363, 16.621], [8.129, 5.684, 21.841], [0.934, 5.75, 19.725], [9.693, 1.569, 19.874], [2.856, 10.102, 20.223], [1.127, 0.438, 21.841], [2.874, 6.895, 16.169], [6.388, 9.533, 22.319], [7.186, 7.52, 17.146], [2.98, 2.232, 16.297], [5.929, 0.046, 15.214], [9.706, 0.315, 14.715], [2.888, 3.294, 18.202], [2.039, 4.621, 14.909], [7.91, 8.777, 12.861], [0.879, 5.975, 16.302], [5.776, 6.987, 15.787], [3.892, 7.478, 18.919], [6.076, 8.605, 14.161], [4.404, 5.718, 13.31], [0.882, 4.461, 18.039], [9.642, 8.75, 14.289], [7.23, 1.337, 18.468], [4.241, 5.434, 15.393], [5.189, 2.083, 12.089], [8.011, 0.689, 16.197], [0.942, 1.134, 15.989], [2.785, 10.02, 15.915], [9.934, 1.276, 12.492]]}, "structure_after_r2SCAN": {"cell_angstrom": [10.5, 10.5, 29.0], "elements": "O O Si O O O O Si O O O Si O O O Si O Si Si O O O O O O O Si O Si Si O O O Si O O Si O Si O Si O O O O Si O O Si O Si O O O O Si O O Si O O Si Si O O Si Si O Si Si O O O O Hf O O O O O O O O O Hf Hf O Hf Hf O O Hf O Hf O O O Hf O Hf Hf O O O O O O Hf Hf O O O Hf Hf O O Hf O Hf O O Hf O O O Hf O O O O Hf Hf O Hf O O O Hf O O O O Hf Hf O O O Dy O O Dy O O Dy O O Dy O Dy O Dy Y O Y", "tags": "10001001100001100100101100100110101011111001100111110011100001001111001122121112221222121112211211212121222122111212121122221221111222112111212111111111111111111111", "positions_angstrom": [[6.36, 9.114, 9.791], [10.329, 9.98, 5.368], [3.38, 1.358, 6.071], [6.757, 5.049, 8.264], [0.853, 9.295, 9.752], [6.169, 8.656, 5.567], [4.841, 9.188, 7.75], [3.485, 9.611, 11.701], [6.348, 4.137, 12.775], [3.032, 5.545, 5.142], [8.821, 7.913, 5.444], [7.364, 7.682, 6.111], [7.902, 3.769, 6.296], [8.124, 7.36, 10.284], [3.207, 2.103, 10.256], [0.332, 0.782, 6.186], [10.494, 8.426, 7.476], [4.235, 2.082, 9.015], [10.331, 9.633, 8.565], [9.469, 2.91, 8.292], [9.518, 4.695, 10.602], [4.723, 3.605, 8.892], [5.409, 5.412, 10.604], [5.436, 0.981, 9.184], [10.488, 4.592, 6.587], [1.016, 7.548, 5.177], [10.225, 3.506, 9.644], [3.54, 8.05, 5.805], [9.413, 3.357, 6.731], [5.553, 5.452, 12.221], [0.691, 4.831, 12.694], [0.295, 0.471, 7.789], [0.038, 2.305, 10.638], [10.304, 8.426, 5.846], [4.75, 9.153, 12.48], [1.853, 0.997, 5.75], [0.862, 8.523, 11.166], [6.576, 6.699, 12.475], [3.548, 1.993, 11.827], [7.84, 1.904, 12.485], [1.561, 3.674, 13.506], [9.912, 2.078, 5.864], [6.963, 6.157, 5.807], [6.874, 3.273, 10.376], [0.941, 4.453, 9.045], [3.625, 4.202, 5.909], [1.872, 6.428, 7.308], [2.308, 8.528, 11.853], [7.687, 8.474, 9.167], [3.783, 9.716, 10.103], [6.0, 4.351, 9.521], [0.681, 2.354, 13.814], [3.558, 1.579, 7.678], [3.666, 2.724, 5.219], [2.881, 3.206, 12.668], [5.086, 9.888, 9.186], [2.945, 0.56, 12.304], [4.324, 0.111, 5.604], [2.386, 6.914, 5.824], [5.187, 4.408, 6.276], [7.48, 7.823, 7.71], [7.92, 7.362, 11.879], [4.714, 9.126, 6.148], [2.556, 3.998, 7.132], [0.529, 6.936, 10.969], [10.279, 5.67, 11.643], [6.617, 2.75, 11.925], [10.405, 9.396, 12.139], [6.7, 4.818, 6.653], [1.29, 4.928, 7.544], [9.157, 6.494, 12.576], [8.808, 9.65, 9.108], [6.214, 5.618, 23.425], [0.964, 8.372, 21.664], [4.259, 0.656, 15.852], [0.956, 5.645, 21.473], [9.604, 6.873, 19.455], [7.826, 8.746, 18.232], [8.721, 6.475, 17.101], [4.468, 8.374, 21.653], [4.467, 0.399, 21.468], [6.215, 0.368, 23.42], [6.372, 6.595, 18.638], [2.712, 5.62, 23.419], [9.717, 9.492, 21.962], [7.963, 1.655, 23.057], [7.918, 3.994, 17.954], [7.963, 6.904, 23.055], [0.786, 0.32, 19.334], [4.37, 2.099, 18.773], [2.692, 4.73, 19.692], [4.464, 1.657, 23.051], [4.463, 3.123, 21.662], [4.502, 0.207, 19.336], [6.167, 4.372, 19.827], [9.714, 8.057, 23.489], [4.362, 9.933, 17.487], [8.066, 0.016, 19.22], [6.212, 8.06, 23.476], [4.551, 5.81, 19.258], [4.464, 6.909, 23.046], [0.057, 7.992, 15.836], [6.212, 2.809, 23.486], [4.536, 4.645, 17.537], [0.96, 3.12, 21.662], [9.711, 5.615, 23.425], [7.97, 8.369, 21.664], [9.881, 8.35, 17.807], [9.709, 4.239, 21.955], [9.711, 2.807, 23.482], [6.196, 9.854, 19.894], [9.373, 10.392, 17.396], [8.008, 5.584, 19.258], [2.711, 4.24, 21.955], [9.842, 9.474, 19.824], [2.718, 8.059, 23.476], [2.736, 8.433, 17.117], [9.718, 0.367, 23.434], [9.733, 2.952, 18.103], [1.159, 7.067, 17.963], [2.712, 2.808, 23.482], [2.717, 9.492, 21.951], [7.97, 0.393, 21.477], [4.465, 5.644, 21.469], [9.751, 4.355, 19.821], [0.962, 1.656, 23.054], [2.719, 0.368, 23.418], [1.182, 9.581, 17.777], [7.789, 8.783, 15.477], [5.582, 2.423, 16.155], [6.059, 3.067, 17.916], [6.214, 4.24, 21.956], [7.961, 3.116, 21.662], [0.961, 6.906, 23.053], [1.122, 1.861, 18.107], [9.473, 2.312, 16.297], [7.962, 5.643, 21.473], [0.787, 5.707, 19.378], [9.516, 1.54, 19.512], [2.69, 10.053, 19.85], [0.96, 0.397, 21.473], [2.72, 6.844, 15.891], [6.221, 9.492, 21.951], [7.06, 7.497, 16.884], [2.79, 2.044, 15.977], [5.856, 0.02, 14.924], [9.62, 0.247, 14.476], [2.726, 3.285, 17.736], [2.012, 4.473, 14.869], [7.837, 8.762, 12.652], [0.732, 5.95, 15.997], [5.614, 7.004, 15.581], [3.748, 7.441, 18.607], [6.014, 8.552, 13.953], [4.294, 5.776, 13.121], [0.713, 4.459, 17.689], [9.55, 8.685, 14.072], [7.035, 1.295, 18.084], [4.147, 5.417, 15.19], [5.161, 1.993, 12.018], [7.885, 0.685, 15.837], [0.808, 0.956, 15.798], [2.719, 9.863, 15.536], [9.875, 1.202, 12.348]]}, "notes_on_the_results": {"known_limit": "Where our DFT code holds a lanthanide's 4f shell in the core, it uses pslibrary's PAW files with an added f projector. That projector was set by agreement with VASP, so a repeat in VASP isn't wholly independent. "}, "run_times": ["melt and quench of 2 cells with the learned potential PET-MAD, 64 runs (164 atoms): 2,912 to 4,964 s each on 4 vCPUs (AMD EPYC, Intel Xeon).", "r²SCAN relaxation in our DFT code, 128 runs (164 atoms): 131 to 1,145 s each on 16 vCPUs (AMD EPYC, Intel Xeon).", "HSE06 single point in our DFT code, 4 runs (164 atoms): 548 to 1,209 s each on 16 vCPUs (AMD EPYC, Intel Xeon)."]}